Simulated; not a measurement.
{"formula": "AgIn3As2S2", "space_group": "P-4m2", "property": "Raman spectrum", "method": {"name": "harmonic modes at Γ, from force constants by displacements in r²SCAN+rVV10, and Born charges and Raman tensors by perturbation theory in r²SCAN, with Placzek's formula for a powder's areas at 532 nm and 300 K, off resonance", "program": "The DFT code, with our own scripts for the modes, their symmetries and their areas", "known_error": "In our tests on 40 insulators, half of 110 measured Raman lines were met within 1.4%, and nine in ten within 7%."}, "notes": ["Strongest means of largest area. Widths aren't calculated, and a narrow line may stand taller.", "Only a few kinds of bond are examined in naming a mode's motion, so it may also stretch others.", "Polar modes are given at their transverse frequencies, with only the Raman area that is scattered within about 15 cm⁻¹ of those. Their longitudinal and oblique waves scatter at other frequencies, and are left out of the lines, the total and the shares.", "The remaining notes are on the crystal's structure and ground state.", "r²SCAN+rVV10 puts Cu's and Ag's filled d levels too high, so such a compound's gap is typically 0.6 to 1.1 eV too narrow, and can close."], "caution": "Some of these results are doubtful; see the notes after them.", "structure": {"cell": {"a": 4.205, "c": 11.831}, "sites": [["Ag", "1a", 0, 0, 0], ["In", "1d", 0, 0, 0.5], ["In", "2f", 0.5, 0.5, 0.2386], ["As", "2g", 0, 0.5, 0.3689], ["S", "2g", 0, 0.5, 0.8788]], "relaxed_in": "r²SCAN+rVV10", "starting_structure": "a calculated one, made by putting other elements into a structure from the Materials Project or the Crystallography Open Database and relaxing it with the learned potential PET-OMat"}, "values": {"lines_allowed_by_symmetry": 14, "strongest_line_cm-1": null, "strongest_line_percent_of_area": null, "strongest_line_efficiency_1e-9_per_cm_per_sr": null, "total_efficiency_1e-9_per_cm_per_sr": null, "lines": [{"frequency_cm-1": 32, "symmetry": "E", "area_percent_of_strongest": null, "kinetic_energy_and_motion": "Ag 69%, In 16%"}, {"frequency_cm-1": 43, "symmetry": "E", "area_percent_of_strongest": null, "kinetic_energy_and_motion": "In 68%, As 29%"}, {"frequency_cm-1": 52, "symmetry": "E", "area_percent_of_strongest": null, "kinetic_energy_and_motion": "In 78%"}, {"frequency_cm-1": 84, "symmetry": "B2", "area_percent_of_strongest": null, "kinetic_energy_and_motion": "Ag 77%"}, {"frequency_cm-1": 101, "symmetry": "A1", "area_percent_of_strongest": null, "kinetic_energy_and_motion": "In 71%, As 18%"}, {"frequency_cm-1": 149, "symmetry": "B2", "area_percent_of_strongest": null, "kinetic_energy_and_motion": "In 77%"}, {"frequency_cm-1": 204, "symmetry": "E", "area_percent_of_strongest": null, "kinetic_energy_and_motion": "S 83%; stretches Ag–S"}, {"frequency_cm-1": 219, "symmetry": "E", "area_percent_of_strongest": null, "kinetic_energy_and_motion": "As 63%, In 33%"}, {"frequency_cm-1": 219, "symmetry": "A1", "area_percent_of_strongest": null, "kinetic_energy_and_motion": "As 81%"}, {"frequency_cm-1": 223, "symmetry": "E", "area_percent_of_strongest": null, "kinetic_energy_and_motion": "As 66%, In 33%"}, {"frequency_cm-1": 231, "symmetry": "B2", "area_percent_of_strongest": null, "kinetic_energy_and_motion": "As 60%, In 38%"}, {"frequency_cm-1": 259, "symmetry": "B2", "area_percent_of_strongest": null, "kinetic_energy_and_motion": "S 76%, In 20%; stretches In–S and Ag–S"}, {"frequency_cm-1": 277, "symmetry": "E", "area_percent_of_strongest": null, "kinetic_energy_and_motion": "S 82%, In 16%; stretches In–S"}, {"frequency_cm-1": 292, "symmetry": "A1", "area_percent_of_strongest": null, "kinetic_energy_and_motion": "S 81%, In 18%; stretches In–S and Ag–S"}], "optical_modes_by_where_symmetry_allows_them": {"Raman": "3A1", "Raman and infrared": "4B2 + 7E"}, "mean_electronic_permittivity": null}, "ground_state": {"method": "r²SCAN+rVV10", "program": "dft", "energy_above_hull_meV_per_atom": 42, "magnetic_order": "none"}, "notes_on_the_results": {"notes": ["In r²SCAN+rVV10 the crystal has almost no gap, so any laser would be in resonance.", "In r²SCAN+rVV10 the least direct gap is only 0.18 eV, under our limit of 0.3 eV, below which the response to a field may not be converged.", "In r²SCAN+rVV10 the least direct gap is only 0.18 eV, under our limit of 0.7 eV, below which a response of third order depends strongly on the gap, and may not be converged. So the lines' areas, the permittivity and any longitudinal frequency are unsettled, and nothing that rests on them counts as a value.", "Its lines under 50 cm⁻¹ aren't counted among the strongest, in the shares or in the efficiencies. They lie close to the laser's own line, and their areas go nearly as the inverse square of an unsure frequency. As calculated, and in percent of the strongest line above 50 cm⁻¹, those areas are 40 at 32 and under 1 at 43 cm⁻¹.", "By the unsettled areas, the line of largest area above 50 cm⁻¹, at 101 cm⁻¹ and of symmetry A1, has an efficiency of 65458 × 10⁻⁹ per cm and steradian, and 58% of the area of all the transverse lines above 50 cm⁻¹. Together, they have 112101 × 10⁻⁹ per cm and steradian.", "In the vibration at 101 cm⁻¹, with the largest move of an atom taken as 0.1 Å, the first-order changes of length include +0.04 Å for Ag–S (2.54 Å long) and −0.04 to −0.02 Å for In–As (2.61 Å long).", "For the three strongest lines above 50 cm⁻¹ by the unsettled areas, the sites with at least 15% of the kinetic energy are: In2 (71%) and As (18%) in the A1 line at 101 cm⁻¹; S (81%) and In2 (18%) in the A1 line at 292 cm⁻¹; As (81%) in the A1 line at 219 cm⁻¹. An element's sites are numbered in the structure's order.", "With a least direct gap of only 0.18 eV in r²SCAN+rVV10, the Raman strengths are rough, and in our test a gap of 1.2 eV gave ZnO the wrong strongest line. They grow fast as a gap narrows, so any error in the gap shows in them, and a laser of 2.33 eV that is near the real gap, or above it, gives other strengths, by resonance.", "A separate calculation of its harmonic spectrum, by frozen waves, found no imaginary mode at its own wavevectors."]}, "run_times": {"this_property": ["r²SCAN+rVV10 finite-difference Γ-point phonons with their ground state, 2 runs (8 atoms): 96 s (196 k-points) and 3.8 min (726 k-points) on 16 vCPUs (AMD EPYC).", "r²SCAN DFPT permittivity and Born charges with their ground state (8 atoms, 196 k-points, 2,166-point k-mesh for the density and further k-points of its own for the field's response): 88 s on 16 vCPUs (AMD EPYC).", "r²SCAN DFPT Raman tensors and χ⁽²⁾ with their ground state (8 atoms, 72 k-points, 1,445-point k-mesh for the density and further k-points of its own for the field's response): 77 min on 16 vCPUs (AMD EPYC).", "Together these used 22 vCPU-hours."]}}